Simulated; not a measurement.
{"formula": "Cs2HgO2", "space_group": "I4/mmm", "property": "Bader charges", "method": {"name": "r²SCAN+rVV10, with Bader's analysis of the density", "program": "our DFT code", "known_error": "In our tests on over 100 crystals, our DFT code's and VASP's mean charges of an element differed by 0.01 e in the median, and by about 0.3 e at most, in perchlorates, where our DFT code's match a calculation with all the electrons."}, "notes": ["A Bader charge is not an oxidation state: in a salt it's usually smaller, and in an alloy it also counts how the atoms share the space.", "Our own script averages the atoms' charges, and gives any maximum of the density on a bond between two like atoms of a non-metal or metalloid to those atoms.", "The values leave out spin–orbit coupling.", "The remaining notes are on the crystal's structure and ground state.", "The gap in r²SCAN+rVV10 is typically 20 to 30% too narrow, by our tests."], "values": {"mean_charges_e": {"Cs": 0.82, "Hg": 0.65, "O": -1.15}, "mean_basin_volumes_Å3": {"Cs": 35.2, "Hg": 32.2, "O": 17.2}}, "structure": {"cell": {"a": 4.347, "c": 14.501}, "sites": [["Cs", "4e", 0, 0, 0.3355], ["Hg", "2a", 0, 0, 0], ["O", "4e", 0, 0, 0.1354]], "relaxed_in": "r²SCAN+rVV10", "starting_structure": "a measured one from the Crystallography Open Database"}, "ground_state": {"method": "r²SCAN+rVV10", "program": "our DFT code", "energy_above_hull_meV_per_atom": 0, "magnetic_order": "none"}, "run_times": {"this_property": ["Our DFT code, r²SCAN+rVV10 single point with Bader charges (5 atoms, 288 k-points): 6 s on 4 vCPUs (AMD EPYC)."]}}